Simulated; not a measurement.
{"material": "amorphous SiO₂/largely crystalline HfO₂ with an oxide layer of 75% Sn and 25% Al", "family": "dipole layers between amorphous silica and largely crystalline hafnia", "design": {"dopant": "Sn", "codopant": "Al", "share": 25}, "added_cations_1e14_per_cm2": {"Al": 1.81, "Sn": 5.44}, "method": "Learned potentials made this structure. NEP89 quenched the two films, and PET-MAD relaxed them, and then, with every mass set to 25 u, melted the middle of the stack at 5000 K, held it at 3200 K for 4.5 ps, cooled it to 1400 K in 9 ps and then to 100 K, and relaxed it. r²SCAN at 500 eV (PAW, Γ point, dipole correction) then relaxed it for up to 12 steps, towards 0.12 eV/Å. Atoms tagged 0 stayed where the potentials put them, and those tagged 2 moved as one body. The undoped stacks' and crystalline oxides' values were calculated beforehand in the DFT code, with the same PAW files. A threshold shift is the vacuum step of a blank, which is the same stack with a layer of HfO₂, less this stack's.", "check_against_measurements": "This method missed its check: for six elements, differences between mean shifts were 0.32 V off, where 0.25 was allowed and predicting no change gives 0.44. That supports a large change's direction, and not its size. The other quantities are unchecked. Measured with Al alone, in other stacks: +40 mV for each 10¹⁴/cm² (Suarez-Segovia et al., IEEE Electron Device Letters), and +0.12 V for 0.56 nm of its oxide (Zheng et al., IEEE Transactions on Electron Devices, 2022). No measured shift was compared for Sn.", "limits": "There is no silicon channel, gate metal or fixed charge, and the layer was put at the interface by hand. The potentials have no explicit long-range electrostatics. PET-MAD's energies favour large dipoles more than r²SCAN's do, so it probably exaggerates differences between layers. The slab's free faces can set its gap. The melt's height is fixed by an assumed volume for each oxide, which the added thickness mostly repeats.", "note": "This is one small glass. Its step scatters from glass to glass by 0.6 to 1.2 V, depending on the layer, so only the mean of many is a prediction. A state's shares are as the DFT code divides it among the atoms, and another division would give other shares.", "zero_of_the_shifts": "The blank only adds HfO₂ to HfO₂, which should shift nothing, yet its vacuum step lies 0.26 ± 0.05 V from that of the stack with no layer, for an unknown cause. So the zero of these shifts is unsure by about that much, and those from the blank were mostly more negative than the measured ones.", "threshold_shift_of_all_cells_V": {"mean": 0.015, "standard_error": 0.067, "cells": 117, "mean_from_the_stack_with_no_layer": 0.282}, "r2SCAN": {"vacuum_step_hafnia_less_silica_eV": -1.855, "slab_gap_eV": 2.565, "highest_filled_state_shares": {"O": 0.93, "Si": 0.0, "Hf": 0.06, "Al": 0.0, "Sn": 0.0}, "lowest_empty_state_shares": {"O": 0.57, "Si": 0.03, "Hf": 0.04, "Al": 0.01, "Sn": 0.35}, "threshold_shift_V": 0.393, "largest_force_left_eV_per_angstrom": 0.072, "dopants": {"Al": {"effective_coordination_number": 4.39, "oxygen_bond_angstrom": 1.818, "share_of_its_oxygens_on_Si": 0.22, "share_of_its_oxygens_on_Hf": 0.44}, "Sn": {"effective_coordination_number": 4.99, "oxygen_bond_angstrom": 2.045, "share_of_its_oxygens_on_Si": 0.42, "share_of_its_oxygens_on_Hf": 0.46}}, "Si_O_Si_bridges": 41, "oxygens_on_one_Si": 14, "O_O_bonds": 0}, "structure_from_the_learned_potentials": {"cell_angstrom": [10.5, 10.5, 29.0], "elements": "O Si O O O O O O O O O O O Si Si Si O O Si Si O O O O Si Si O Si Si O Si O Si O O O O Si O Si Si O O O Si O O O O O Si O O O O O O O Si O Si O Si O O Si Si Si Si O O O Hf O O Hf Hf O O O O O O O O O O O O Hf O O O Hf O Hf O O O O O O Hf O Hf O O Hf Hf Hf O O Hf O O O Hf Hf O O O O Hf O Hf Hf O Hf O Hf O Hf O O Hf Hf O O O Hf O O O Hf O O O O Al Sn Sn O O O O O O O Sn O Sn Al O Sn O Sn O", "tags": "01100111000100001100110111110001100100111000001010010110000111100011001111121122222111212221111211212221112211212222112211212122112221122211121211111111111111111111111", "positions_angstrom": [[9.02, 7.674, 6.072], [10.036, 7.991, 11.492], [3.516, 7.593, 10.605], [6.569, 7.898, 8.682], [5.704, 0.952, 7.724], [4.414, 1.322, 13.9], [10.361, 5.328, 14.838], [2.398, 1.637, 9.92], [7.184, 9.766, 6.134], [5.627, 4.313, 5.506], [6.888, 3.154, 7.39], [0.294, 2.392, 11.451], [9.786, 10.264, 6.032], [10.114, 6.482, 6.41], [3.222, 9.884, 6.352], [6.782, 3.162, 5.762], [10.124, 9.462, 12.256], [3.081, 9.568, 14.172], [4.653, 4.762, 6.772], [9.652, 3.538, 6.046], [5.584, 6.018, 10.327], [1.936, 9.495, 9.779], [3.261, 10.345, 7.904], [8.152, 2.919, 10.94], [9.393, 5.672, 13.581], [2.144, 7.878, 9.793], [2.741, 3.266, 11.979], [8.005, 2.002, 15.842], [9.175, 4.836, 8.668], [6.327, 1.685, 5.272], [5.993, 0.391, 6.2], [6.918, 9.791, 10.337], [3.59, 0.16, 13.063], [0.166, 2.249, 5.905], [3.303, 5.57, 6.347], [9.723, 4.51, 18.257], [5.41, 5.811, 7.737], [2.508, 6.942, 6.764], [4.718, 10.029, 12.05], [6.583, 2.653, 11.243], [7.778, 8.754, 9.415], [2.224, 7.022, 8.356], [3.272, 8.268, 6.272], [9.987, 6.098, 8.002], [8.67, 9.215, 6.562], [1.891, 0.118, 5.731], [8.754, 7.974, 10.473], [4.352, 3.371, 7.608], [6.618, 1.227, 11.99], [10.084, 5.055, 5.6], [0.534, 0.724, 6.434], [9.952, 4.477, 10.039], [1.067, 7.062, 6.052], [2.262, 0.735, 12.347], [5.879, 3.679, 12.268], [8.748, 9.251, 8.184], [8.274, 3.358, 5.19], [9.363, 3.619, 7.63], [5.638, 2.512, 8.197], [5.802, 2.615, 9.799], [6.349, 10.159, 11.813], [9.847, 6.974, 12.74], [9.612, 3.514, 11.292], [4.597, 10.316, 5.632], [0.81, 0.624, 8.064], [6.348, 6.304, 8.937], [1.896, 2.04, 11.432], [4.618, 6.728, 11.428], [2.168, 0.381, 8.954], [7.698, 5.417, 8.932], [7.299, 9.466, 13.01], [0.833, 7.465, 10.68], [9.08, 9.451, 19.64], [7.07, 8.896, 20.202], [7.822, 0.787, 19.662], [2.012, 0.764, 23.377], [1.732, 0.167, 19.7], [9.048, 7.369, 19.333], [3.761, 7.163, 23.808], [3.761, 9.97, 23.749], [7.26, 9.972, 23.757], [7.263, 1.913, 23.807], [3.762, 4.72, 23.754], [5.62, 9.778, 18.272], [0.17, 3.344, 20.228], [5.658, 2.187, 18.988], [9.002, 4.767, 21.801], [7.59, 3.523, 15.477], [9.01, 7.488, 21.993], [9.011, 0.766, 23.379], [5.51, 10.015, 21.796], [3.752, 0.684, 19.697], [4.229, 6.226, 18.493], [5.86, 0.387, 19.898], [0.529, 8.924, 20.141], [2.012, 6.015, 23.381], [0.27, 9.297, 15.4], [7.528, 3.541, 20.147], [9.001, 10.016, 21.795], [4.593, 3.831, 17.476], [7.26, 4.723, 23.762], [5.511, 4.767, 21.8], [5.513, 0.765, 23.381], [8.242, 8.672, 15.231], [5.636, 4.269, 19.336], [3.752, 8.334, 20.006], [3.761, 1.911, 23.807], [0.262, 3.351, 22.281], [0.177, 5.508, 16.801], [1.831, 4.208, 19.494], [2.009, 4.762, 21.799], [6.547, 7.519, 17.423], [3.764, 8.6, 22.278], [2.012, 2.236, 21.99], [5.512, 7.488, 21.996], [2.009, 10.011, 21.794], [2.362, 7.51, 18.671], [8.538, 5.569, 19.639], [0.259, 9.97, 23.747], [0.262, 7.163, 23.807], [10.322, 0.755, 19.474], [8.862, 1.227, 14.657], [0.262, 8.6, 22.277], [8.793, 2.013, 17.25], [7.262, 3.356, 22.284], [9.072, 2.339, 19.172], [7.263, 7.164, 23.81], [3.762, 3.352, 22.281], [5.651, 7.62, 12.328], [7.312, 5.424, 16.154], [0.263, 1.911, 23.806], [9.01, 6.017, 23.384], [5.514, 2.238, 21.995], [3.714, 3.699, 20.083], [5.624, 7.666, 19.19], [5.513, 6.016, 23.385], [9.012, 2.24, 21.993], [0.26, 4.721, 23.752], [0.626, 7.419, 17.256], [3.832, 1.964, 18.039], [6.605, 6.116, 19.983], [2.012, 7.485, 21.992], [3.131, 7.574, 16.605], [7.261, 8.605, 22.281], [9.433, 4.368, 12.642], [1.39, 6.122, 19.601], [7.108, 4.818, 18.0], [3.479, 4.261, 14.947], [5.055, 0.51, 15.312], [6.492, 7.749, 14.073], [3.868, 5.505, 16.48], [2.044, 4.912, 17.369], [8.894, 6.584, 16.57], [5.612, 9.265, 15.248], [6.638, 0.995, 16.063], [3.723, 0.606, 16.488], [7.859, 6.1, 14.09], [3.853, 5.768, 12.433], [4.136, 3.977, 13.139], [2.001, 9.569, 18.016], [9.243, 9.932, 13.951], [9.684, 8.243, 16.538], [1.96, 2.181, 18.588], [6.945, 9.388, 16.813], [8.824, 9.453, 17.59], [2.318, 9.359, 16.0], [5.59, 6.192, 15.332]]}, "structure_after_r2SCAN": {"cell_angstrom": [10.5, 10.5, 29.0], "elements": "O Si O O O O O O O O O O O Si Si Si O O Si Si O O O O Si Si O Si Si O Si O Si O O O O Si O Si Si O O O Si O O O O O Si O O O O O O O Si O Si O Si O O Si Si Si Si O O O Hf O O Hf Hf O O O O O O O O O O O O Hf O O O Hf O Hf O O O O O O Hf O Hf O O Hf Hf Hf O O Hf O O O Hf Hf O O O O Hf O Hf Hf O Hf O Hf O Hf O O Hf Hf O O O Hf O O O Hf O O O O Al Sn Sn O O O O O O O Sn O Sn Al O Sn O Sn O", "tags": "01100111000100001100110111110001100100111000001010010110000111100011001111121122222111212221111211212221112211212222112211212122112221122211121211111111111111111111111", "positions_angstrom": [[9.02, 7.674, 6.072], [10.038, 7.94, 11.38], [3.512, 7.622, 10.566], [6.569, 7.898, 8.682], [5.704, 0.952, 7.724], [4.436, 1.235, 13.746], [10.438, 5.256, 14.653], [2.429, 1.653, 9.878], [7.184, 9.766, 6.134], [5.627, 4.313, 5.506], [6.888, 3.154, 7.39], [0.266, 2.306, 11.368], [9.786, 10.264, 6.032], [10.114, 6.482, 6.41], [3.222, 9.884, 6.352], [6.782, 3.162, 5.762], [10.153, 9.424, 12.089], [3.118, 9.448, 13.964], [4.653, 4.762, 6.772], [9.652, 3.538, 6.046], [5.559, 5.983, 10.3], [1.92, 9.503, 9.781], [3.261, 10.345, 7.904], [8.146, 2.88, 10.829], [9.429, 5.615, 13.438], [2.142, 7.888, 9.759], [2.667, 3.276, 11.92], [8.062, 1.9, 15.617], [9.175, 4.836, 8.668], [6.327, 1.685, 5.272], [5.993, 0.391, 6.2], [6.971, 9.852, 10.25], [3.602, 0.099, 12.903], [0.166, 2.249, 5.905], [3.303, 5.57, 6.347], [9.775, 4.351, 18.018], [5.41, 5.811, 7.737], [2.508, 6.942, 6.764], [4.728, 10.02, 11.858], [6.593, 2.636, 11.205], [7.781, 8.748, 9.387], [2.224, 7.022, 8.356], [3.272, 8.268, 6.272], [9.987, 6.098, 8.002], [8.67, 9.215, 6.562], [1.891, 0.118, 5.731], [8.714, 7.906, 10.428], [4.352, 3.371, 7.608], [6.636, 1.225, 11.974], [10.084, 5.055, 5.6], [0.534, 0.724, 6.434], [9.975, 4.458, 10.013], [1.067, 7.062, 6.052], [2.251, 0.71, 12.268], [5.902, 3.675, 12.232], [8.748, 9.251, 8.184], [8.274, 3.358, 5.19], [9.363, 3.619, 7.63], [5.638, 2.512, 8.197], [5.763, 2.6, 9.799], [6.367, 10.168, 11.715], [9.878, 6.939, 12.642], [9.608, 3.444, 11.208], [4.597, 10.316, 5.632], [0.81, 0.624, 8.064], [6.348, 6.304, 8.937], [1.874, 2.018, 11.372], [4.586, 6.723, 11.366], [2.168, 0.381, 8.954], [7.698, 5.417, 8.932], [7.314, 9.421, 12.873], [0.824, 7.414, 10.578], [9.167, 9.304, 19.381], [7.155, 8.749, 19.93], [7.895, 0.642, 19.388], [2.098, 0.599, 23.101], [1.823, 0.064, 19.447], [9.126, 7.238, 19.068], [3.847, 6.998, 23.533], [3.847, 9.805, 23.474], [7.346, 9.807, 23.482], [7.349, 1.748, 23.532], [3.848, 4.555, 23.479], [5.659, 9.644, 18.042], [0.254, 3.197, 19.97], [5.756, 2.055, 18.703], [9.088, 4.602, 21.525], [7.63, 3.417, 15.272], [9.097, 7.323, 21.718], [9.097, 0.601, 23.104], [5.596, 9.85, 21.52], [3.827, 0.598, 19.44], [4.257, 6.138, 18.269], [5.928, 0.268, 19.644], [0.657, 8.753, 19.834], [2.098, 5.85, 23.106], [0.304, 9.19, 15.179], [7.616, 3.389, 19.894], [9.087, 9.85, 21.52], [4.679, 3.752, 17.245], [7.346, 4.558, 23.487], [5.597, 4.602, 21.525], [5.599, 0.6, 23.105], [8.284, 8.563, 15.026], [5.738, 4.115, 19.097], [3.812, 8.236, 19.771], [3.848, 1.746, 23.532], [0.348, 3.186, 22.006], [0.228, 5.399, 16.608], [1.907, 4.079, 19.251], [2.095, 4.597, 21.523], [6.601, 7.394, 17.184], [3.85, 8.435, 22.003], [2.098, 2.071, 21.714], [5.598, 7.323, 21.72], [2.095, 9.846, 21.518], [2.35, 7.42, 18.47], [8.618, 5.444, 19.395], [0.346, 9.805, 23.471], [0.349, 6.998, 23.532], [10.403, 0.615, 19.237], [8.929, 1.166, 14.422], [0.348, 8.435, 22.002], [8.879, 1.874, 17.005], [7.348, 3.191, 22.009], [9.157, 2.198, 18.921], [7.349, 6.999, 23.534], [3.848, 3.186, 22.005], [5.62, 7.612, 12.247], [7.334, 5.315, 15.945], [0.35, 1.746, 23.531], [9.096, 5.852, 23.109], [5.6, 2.073, 21.72], [3.798, 3.545, 19.817], [5.679, 7.525, 18.954], [5.599, 5.851, 23.11], [9.098, 2.074, 21.718], [0.347, 4.556, 23.477], [0.669, 7.324, 17.024], [3.903, 1.886, 17.791], [6.685, 5.984, 19.741], [2.098, 7.32, 21.716], [3.156, 7.469, 16.391], [7.347, 8.44, 22.006], [9.422, 4.288, 12.554], [1.395, 5.983, 19.343], [7.196, 4.699, 17.78], [3.485, 4.172, 14.808], [5.119, 0.404, 15.115], [6.542, 7.667, 13.931], [3.905, 5.434, 16.29], [2.098, 4.803, 17.152], [8.941, 6.456, 16.357], [5.644, 9.154, 15.075], [6.719, 0.871, 15.837], [3.792, 0.502, 16.282], [7.884, 6.026, 13.912], [3.801, 5.76, 12.354], [4.12, 3.96, 13.002], [2.052, 9.493, 17.754], [9.275, 9.86, 13.773], [9.724, 8.112, 16.297], [2.024, 2.079, 18.331], [6.999, 9.284, 16.614], [8.881, 9.337, 17.35], [2.347, 9.232, 15.767], [5.612, 6.078, 15.127]]}, "run_times": ["melt and quench of 2 cells with the learned potential PET-MAD, 64 runs (167 atoms): 3,048 to 6,376 s each on 4 vCPUs (AMD EPYC, Intel Xeon).", "r²SCAN relaxation, 128 runs (167 atoms): 121 to 1,069 s each on 16 vCPUs (AMD EPYC, Intel Xeon).", "HSE06 single point, 2 runs (167 atoms): 649 to 962 s each on 16 vCPUs (Intel Xeon)."]}